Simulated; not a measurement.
{"formula": "Ca2AlGe", "space_group": "Amm2", "property": "plasma frequency and Fermi velocity", "method": {"name": "r²SCAN", "program": "The DFT code and BoltzTraP2 26.3.1", "known_error": "In our tests on 28 metals, its plasma frequencies missed the measured ones by 13% in the median and were mostly too high, most of all in the magnets Fe and FeSn, at 1.7 and 2.6 times the measured."}, "notes": ["BoltzTraP2 interpolated the bands from 335 irreducible k-points. The sums over the Fermi surface are at 300 K, without spin–orbit coupling. The plasma frequency is Drude's, unscreened. All electrons are taken to have one mean free path λ, which isn't calculated. Correlations that make electrons heavier are left out."], "values": {"plasma_frequency_eV": 2.57, "rms_fermi_velocity_1e5_m_per_s": 4.85, "resistivity_times_mean_free_path_1e-16_ohm_m2": 38.0, "lowest_plasma_frequency_eV": 1.35, "highest_plasma_frequency_eV": 3.89, "resistivity_times_mean_free_path_along_best_axis_1e-16_ohm_m2": 17.3, "resistivity_times_mean_free_path_along_worst_axis_1e-16_ohm_m2": 100}, "structure": {"cell": {"a": 4.161, "b": 4.514, "c": 11.213}, "sites": [["Ca", "2a", 0, 0, 0], ["Ca", "2b", 0.5, 0, 0.2826], ["Al", "2a", 0, 0, 0.7033], ["Ge", "2b", 0.5, 0, 0.5677]], "relaxed_in": "r²SCAN", "starting_structure": "a calculated one from the Open Quantum Materials Database"}, "ground_state": {"method": "r²SCAN", "program": "dft", "energy_above_hull_meV_per_atom": 32, "magnetic_order": "none"}, "notes_on_the_results": {"notes": ["The plasma frequency is 3.89 eV along b, 1.68 along a and 1.35 along c, with a root mean square of 2.57. On their own k-mesh, these sums have 0.28 states per eV and atom at the Fermi level.", "The resistivity times λ is 17.3 × 10⁻¹⁶ Ω m² along b, 88.0 along a and 100 along c, with a harmonic mean of 38.0."]}, "run_times": {"this_property": ["r²SCAN single point with band energies, 3 runs (4 atoms, 400 k-points): from 15 s (bands at 137 k-points) to 20 s (bands at 320 k-points) on 4 vCPUs (AMD EPYC), summing to 53 s.", "BoltzTraP2, band interpolation and Boltzmann transport, 2 runs (4 atoms, 3 bands): 2 s (137 irreducible k-points) and 2 s (335 irreducible k-points) on 4 vCPUs (AMD EPYC).", "Together these used 3.8 vCPU-minutes."]}}